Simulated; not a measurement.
{"formula": "Bi2Se3", "space_group": "C2/m", "property": "point defect", "of": {"defect": "Pb on Bi's site", "site": ["Bi", "4i", 0.2331, 0, 0.6989]}, "method": {"name": "DD-RSH-CAM supercell at one k-point, with the atoms held where r²SCAN+rVV10 left them after a search in PBEsol, and corrected for its size", "program": "VASP 6.6.1, with our DFT code for the band gap and the permittivities, our DFT code for the step to the valence-band top, and pydefect 0.10.1 for the correction", "known_error": "Four deep acceptors' levels were 0.4 to 1.2 eV deeper than measured. Any check of this hybrid's levels against measurement, here or in the notes, used r²SCAN's step from the supercell's highest filled level to the valence-band top. None was repeated with the hybrid's own step, which is used here. That step is calculated in our DFT code, and is taken to be the same in VASP."}, "notes": ["Spin–orbit coupling is left out, and could move a level in the 6p shell of Pb by half an eV or more, though hardly one in its 6s shell.", "Only the nearest neighbours are listed, so longer bonds may be left out.", "The remaining notes are on the crystal's structure and ground state.", "The ground state's two gaps alone don't show whether spin–orbit coupling has inverted the bands.", "Without spin–orbit coupling, the gap in r²SCAN+rVV10 of a compound of Pb, Bi or Po can be far wider than the real one, as it is in PbTe and Bi₂Te₃.", "With spin–orbit coupling a gap in r²SCAN+rVV10 is usually too narrow, unless the bands are inverted, so it needn't be nearer the real one than the gap without."], "structure": {"cell": {"a": 14.923, "b": 4.044, "c": 9.557, "beta": 93.8}, "sites": [["Bi", "4i", 0.0217, 0, 0.2916], ["Bi", "4i", 0.2331, 0, 0.6989], ["Se", "4i", 0.1705, 0, 0.1391], ["Se", "4i", 0.3597, 0, 0.5049], ["Se", "4i", 0.4323, 0, 0.1439]], "relaxed_in": "r²SCAN+rVV10", "starting_structure": "a calculated one from the Materials Cloud three-dimensional crystals database, as copied in the data set Massive Atomic Diversity"}, "values": {"host_band_gap_eV": 0.8, "stable_charges": [1, -1], "transition_levels": [{"charges": "+1/-1", "above_valence_band_eV": null, "below_conduction_band_eV": null}]}, "ground_state": {"method": "r²SCAN+rVV10", "program": "our DFT code", "energy_above_hull_meV_per_atom": 62, "magnetic_order": "none"}, "notes_on_the_results": {"notes": ["Charges from +1 to −1 were calculated, in a supercell of 50 atoms whose images lie 9.6 Å apart. There, at one mean-value k-point, away from Γ, VASP relaxed eight defect structures with PBEsol, and then, with r²SCAN+rVV10, the best at each charge that the defect held. A relaxation stops, often at its first step in the second functional, once it is predicted to gain under 4 meV more in the first or 8 meV in the second, and that gain is counted. One that runs out of steps may have up to 50 meV left. The size correction (after Kumagai and Oba) uses a static permittivity of 14 to 81 by axis. Of two sites it is on the one that is lowest at a charge of −1, by 0.03 eV in PBEsol. Its other charges were started only there, and on another site its levels may differ.", "VASP then ran DD-RSH-CAM on three of the defect's structures and on the perfect cell, with the atoms held. Those are the states that were stable in r²SCAN or might become so, and the hybrid hasn't tested any other charge. The valence-band top is the perfect cell's highest level, moved by DD-RSH-CAM's own step from its k-point to the true top, and the gap of 0.8 eV is DD-RSH-CAM's by our DFT code. These values leave out spin–orbit coupling, which narrows the ground state's gap by 0.23 eV. The step from the perfect cell's highest filled level to the valence-band top is 0.09 eV, by two DD-RSH-CAM runs in our DFT code on r²SCAN+rVV10's structures: the perfect supercell at its one k-point, and the crystal's own cell on a k-mesh. Having only one k-point shifts that level, usually downwards through the exact exchange, and counting the step from it cancels that error. DD-RSH-CAM's share of exact exchange falls from 100% at short range to 7% at long range, which is the inverse of the crystal's electronic permittivity, and is half way between at 0.4 Å.", "As the Fermi level rises through the gap, the defect's charge goes from +1 to −1.", "At a charge of −1, it has 5 Se at 2.86 to 3.16 Å, where Bi had 5 Se at 2.73 to 3.07 Å. At a charge of +1, it has 7 Se at 2.97 to 3.53 Å, where Bi had 7 Se at 2.73 to 3.60 Å.", "At one or more charges, the potentials at the distant atoms, on which the correction for the supercell's size is aligned, disagree among themselves. So that correction is unusually uncertain there, and the values that it's likeliest to spoil aren't given.", "The remaining notes are on the crystal's structure and ground state.", "The crystal lies 62 meV per atom above another structure of this formula, a measured one (COD 9011965) in space group R-3m."]}, "run_times": {"this_property": ["Our DFT code, r²SCAN DFPT permittivity and Born charges with their ground state (10 atoms, 144 k-points, further k-points of its own for the field's response): 2.1 min on 16 vCPUs (AMD EPYC).", "Our DFT code, RPA@r²SCAN dielectric matrix at one q-point with its ground state (10 atoms, 3 k-points, 1,200 empty bands, 150 eV screening cutoff): 23 s on 16 vCPUs (AMD EPYC).", "Our DFT code, DD-RSH-CAM single point (10 atoms, 60 k-points): 2.3 min on 16 vCPUs (AMD EPYC).", "Our DFT code, DD-RSH-CAM's screened stand-in single point with band energies (10 atoms, 60 k-points, bands at 6 k-points): 3.8 min on 16 vCPUs (AMD EPYC).", "Our DFT code, r²SCAN single point, 2 runs (10 atoms): 9 s (40 k-points) and 14 s (144 k-points) on 4 vCPUs (AMD EPYC).", "Our DFT code, r²SCAN single point with band energies (10 atoms, 96 k-points, bands at 140 k-points): 14 s on 16 vCPUs (AMD EPYC).", "Our DFT code, r²SCAN single point with band energies, 5 runs (10 atoms): from 15 s (81 k-points, bands at 4 k-points) to 21 s (96 k-points, bands at 39 k-points) on 4 vCPUs (AMD EPYC), summing to 87 s.", "Our DFT code, HSE06 single point with band energies (10 atoms, 60 k-points, bands at 6 k-points): 3.0 min on 16 vCPUs (AMD EPYC).", "Our DFT code, r²SCAN DFPT Γ-point phonons, permittivity and Born charges with their ground state (10 atoms, 144 k-points, further k-points of its own for the field's response): 2.1 min on 16 vCPUs (AMD EPYC).", "pydefect, finite-size charge corrections, 9 runs: 2 to 4 s each on 4 vCPUs, summing to 23 s.", "Our DFT code, DD-RSH-CAM single point of the perfect supercell for the step to the valence-band top (50 atoms, 1 k-point): 18 s on 16 vCPUs (Intel Xeon).", "Our DFT code, DD-RSH-CAM single point with band edges for the step to the valence-band top (10 atoms, 84 k-points): 32 s on 16 vCPUs (Intel Xeon).", "Its runs, timed or not, include those on the perfect crystal, and the semilocal search for the defect's structures."]}}